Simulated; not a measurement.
{"formula": "Ca3Mg2Cu2Sb4", "space_group": "P-3m1", "property": "band gap", "method": {"name": "HSE06, without phonons or spin–orbit coupling, but for the values that name the coupling", "program": "dft", "known_error": "In our tests on 80 compounds of Cu or Ag, HSE06 missed the measured gap by 0.35 eV on average, and was usually too narrow."}, "notes": ["The change that spin–orbit coupling makes to the gap is from HSE06 made self-consistent with it."], "values": {"band_gap_eV": 0.62, "gap_type": "indirect", "valence_top_at": "Γ", "conduction_bottom_at": "M", "least_direct_gap_eV": 1.62, "least_direct_gap_at": "Γ", "band_gap_with_spin_orbit_eV": 0.44, "least_direct_gap_with_spin_orbit_eV": 1.45}, "structure": {"cell": {"a": 4.508, "c": 15.697}, "sites": [["Ca", "1a", 0, 0, 0], ["Ca", "2c", 0, 0, 0.2564], ["Mg", "2d", "1/3", "2/3", 0.4381], ["Cu", "2d", "1/3", "2/3", 0.8702], ["Sb", "2d", "1/3", "2/3", 0.1278], ["Sb", "2d", "1/3", "2/3", 0.6244]], "relaxed_in": "r²SCAN+rVV10", "starting_structure": "a calculated one from the Alexandria database"}, "ground_state": {"method": "r²SCAN+rVV10", "program": "dft", "energy_above_hull_meV_per_atom": 13, "band_gap_eV": 0.32, "band_gap_with_spin_orbit_eV": 0.18, "magnetic_order": "none"}, "run_times": {"this_property": ["HSE06 single point, 2 runs (11 atoms): 19 s (36 k-points) and 25 s (72 k-points) on 16 vCPUs (AMD EPYC).", "HSE06+SOC single point (11 atoms, 36 k-points): 2.0 min on 16 vCPUs (AMD EPYC).", "Together these used 44 vCPU-minutes."]}}